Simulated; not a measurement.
{"material": "amorphous B₆₀C₁₇N₁₅H₈ at 2.468 g/cm³", "nominal_atomic_percent": {"B": 60.0, "C": 17.0, "H": 8.0, "N": 15.0}, "how_its_cells_were_made": "Learned potentials (NEPs) cooled 6 melts of about 106 atoms (starting temperature 3700 to 4000 K) at 8.4 to 130 K/ps, at the stated density. Of several coolings of each, the amorphous one of lowest energy was annealed by the learned potential PET-MAD. The amorphous ones were 6 from NEP89. VASP, in r²SCAN+rVV10 without spin, then relaxed each glass's atoms at 0 K. Springs hindered gas molecules from forming while it was hot. The density is an input. So fast a quench leaves far more dangling bonds than a real film has, and the composition may really crystallise or unmix.", "cell": "Number 1 of 6. One cell's values scatter about the glass's.", "atoms_in_the_cell": {"B": 64, "C": 18, "H": 8, "N": 16}, "structure": {"method": "A learned potential's quench, last relaxed in r²SCAN+rVV10 by our DFT code.", "cubic_cell_side_angstrom": 9.154, "positions_angstrom": {"B": [[3.29, 0.5, 2.32], [0.45, 4.81, 1.79], [8.1, 6.65, 0.62], [5.4, 6.07, 0.22], [5.25, 8.44, 3.87], [5.32, 6.39, 7.61], [2.61, 2.41, 6.35], [2.61, 3.96, 2.49], [4.47, 5.01, 8.24], [2.85, 5.76, 8.22], [1.26, 5.17, 4.21], [5.97, 6.7, 5.37], [6.05, 2.01, 4.99], [4.58, 3.31, 8.24], [3.28, 0.9, 7.06], [2.62, 8.16, 3.08], [5.56, 1.36, 1.3], [1.52, 6.8, 1.1], [3.89, 7.36, 3.98], [0.17, 6.97, 3.09], [6.81, 2.12, 9.04], [4.94, 0.7, 2.87], [3.69, 5.43, 0.58], [4.26, 8.46, 5.37], [7.05, 6.93, 3.06], [2.54, 8.29, 4.82], [1.45, 1.25, 0.69], [4.31, 7.27, 0.98], [5.21, 7.74, 8.74], [7.18, 3.23, 5.64], [0.17, 8.38, 1.9], [0.29, 6.85, 5.75], [6.38, 1.53, 3.45], [7.48, 7.65, 7.18], [4.84, 0.87, 4.72], [3.84, 1.85, 0.05], [3.52, 5.32, 5.64], [2.25, 0.58, 3.75], [6.66, 8.6, 8.7], [9.08, 0.25, 6.3], [1.88, 7.89, 7.11], [8.78, 3.13, 0.35], [1.99, 3.75, 9.1], [5.73, 3.59, 4.9], [7.7, 8.42, 4.76], [0.12, 2.61, 5.41], [1.15, 4.54, 6.73], [3.14, 0.82, 5.22], [3.38, 8.46, 9.13], [8.97, 8.97, 8.73], [5.31, 2.8, 0.56], [0.24, 2.19, 7.79], [4.28, 8.13, 2.46], [2.93, 3.54, 5.15], [5.68, 5.12, 4.08], [7.23, 4.75, 1.82], [4.31, 4.19, 4.34], [8.3, 2.89, 3.05], [8.16, 5.04, 4.16], [7.78, 5.27, 6.87], [8.32, 0.65, 4.13], [4.24, 7.67, 6.97], [7.94, 0.87, 1.46], [3.61, 1.64, 3.66]], "C": [[1.35, 7.58, 2.43], [3.32, 3.2, 3.61], [6.9, 5.59, 0.58], [7.3, 3.79, 7.15], [3.83, 5.99, 7.02], [3.65, 2.23, 7.67], [8.47, 3.73, 1.76], [6.63, 6.4, 6.73], [6.72, 0.69, 0.57], [0.17, 0.41, 0.99], [7.95, 2.87, 8.22], [6.54, 7.65, 4.3], [4.42, 5.93, 4.46], [8.42, 3.53, 4.47], [3.1, 8.65, 7.61], [2.93, 0.79, 0.8], [2.79, 6.81, 0.35], [6.92, 5.39, 3.21]], "H": [[6.7, 8.86, 7.37], [1.09, 7.47, 7.9], [7.19, 4.98, 8.88], [6.25, 3.89, 7.43], [0.62, 5.5, 8.94], [1.21, 1.05, 3.43], [5.27, 3.7, 1.36], [7.0, 1.88, 5.84]], "N": [[1.04, 2.57, 0.06], [2.85, 4.15, 1.04], [8.17, 7.37, 2.15], [0.07, 6.14, 4.29], [1.46, 4.75, 2.88], [0.14, 0.67, 7.62], [2.05, 4.82, 5.39], [0.38, 5.92, 0.72], [8.06, 7.77, 8.65], [0.92, 2.93, 6.6], [1.59, 7.62, 5.76], [9.14, 5.59, 6.62], [8.39, 8.09, 6.04], [9.05, 1.19, 5.21], [1.85, 4.68, 8.04], [7.82, 1.45, 2.9]]}}, "density": {"method": "It's an input.", "g_per_cm3": 2.47}, "pressure": {"method": "The static pressure at that density, in r²SCAN+rVV10 by our DFT code.", "known_error": "It was within 1.5 GPa of VASP's in 19 films. It depends on the quench, and isn't a prediction of a deposited film's stress.", "gpa": 4.2}, "thermal_conductivity": {"method": "Calculated by the harmonic theory of Allen and Feldman, in r²SCAN+rVV10 without spin, by our plane-wave PAW DFT code. That relaxed the cell's atoms again at its volume, to 0.003 eV/Å, and found its force constants by perturbation theory, at 500 eV and the k-point (¼, ¼, ¼). They were interpolated to 4×4×4 wavevectors. The long-ranged forces of the Born charges are left out in this cell, where the filled and empty levels at that k-point, which may be a defect's, lie within 0.5 eV, and the levels there are smeared by 0.05 eV. A mode's diffusivity sums its couplings to the others by the heat flux, and we gave that sum's delta function a Gaussian's standard deviation of 2.3 meV, which is four spacings of the lower half of the modes. The modes have Bose–Einstein statistics, and the structure is frozen at every temperature. Anharmonicity, the long free paths of sound waves, any electrons' heat and a film's interfaces are left out.", "known_error": "It failed its check, and can read far too low. For 17 films of silicon nitride, silicon and carbon at room temperature, it gave a median 0.7 of the measured value, and 0.4 to 1.0 for eight in ten. It told them apart no better than one constant does. Hydrogenated silicon came out at a third of the measured value, and a bulk diamond-like carbon at under a tenth. Three carbon films read 0.8 to 1.5 at room temperature, and 0.4 to 0.9 at 100 K.", "cautions": ["Some of these results are doubtful; see the notes after them."], "at_300_k_w_per_m_k": 1.72, "along_x_y_and_z_at_300_k_w_per_m_k": [1.53, 1.77, 1.86], "by_temperature_w_per_m_k": {"100 K": 0.458, "150 K": 0.83, "200 K": 1.18, "250 K": 1.48, "300 K": 1.72, "400 K": 2.06, "500 K": 2.28, "600 K": 2.42}, "notes_on_the_results": {"cautions": ["In this cell, halving or doubling the Gaussian changes the value at 300 K by 11%.", "In this cell, halving or doubling the Gaussian changes the value at 100 K by 32%."]}}, "run_times": ["r²SCAN+rVV10 relaxation, perturbation theory and Allen–Feldman sums in our DFT code (106 atoms): 342 s on 16 vCPUs (AMD EPYC)."]}